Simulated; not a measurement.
{"formula": "RbAg4Br7", "space_group": "Immm", "property": "orbital make-up of the electronic states", "method": {"name": "r²SCAN+rVV10, with Löwdin's projections of the states", "program": "our DFT code", "known_error": "In our tests on 61 crystals, our DFT code and VASP agreed within 0.05 eV on a centre and 1 point on a share nine times in ten, but another choice of orbitals often changes a share by 10 to 60% of itself, and typically moves a centre by 0.1 eV, or by 0.3 for an early metal's d and 0.7 for a metal's p."}, "notes": ["Our DFT code projects the states on free atoms' orbitals, made orthogonal by Löwdin's method, and our own script averages over energy, so counts and shares are approximate.", "A shell's centre is the mean energy of the middle 80% of its filled states, over all its element's atoms, and its marks are the means around their 10% and 90% points. Its count includes its share of the bonds, so a formally empty shell has one too.", "Energies are from the Fermi level, and states are counted down to −12 eV, or −17 for Rb 4p and Br 4p. A shell may have gaps between its marks, so its centre is a mean and needn't be a level. Weight in a distant band can pull a mark far out, and the centre too.", "Densities of states are of both spins, and are converged to about 5%, except beside narrow peaks and in dips. Those at the Fermi level are averaged over about 0.1 eV, so beside a steep edge they take in its tail.", "The empty d shell of Rb isn't projected on, though those of Ca, Sr and Ba are. So the other atoms' figures take in part of that weight, and can read up to about a fifth higher than they would beside one of those three.", "The rest of the states lies in shells that aren't named, such as most elements' outer s, or in no orbital, as between the atoms. Most metals' empty p shells aren't projected on, so their neighbours' counts and shares take in part of that weight.", "These states are calculated without spin–orbit coupling, which would split Br 4p and Rb 4p."], "caution": "The crystal's structure or ground state is in some doubt; see the notes after the results.", "structure": {"cell": {"a": 5.519, "b": 5.551, "c": 21.403}, "sites": [["Rb", "2a", 0, 0, 0], ["Ag", "4i", 0, 0, 0.3785], ["Ag", "4j", 0.5, 0, 0.2492], ["Br", "2c", 0.5, 0.5, 0], ["Br", "4i", 0, 0, 0.252], ["Br", "4j", 0.5, 0, 0.1172], ["Br", "4j", 0.5, 0, 0.3819]], "relaxed_in": "r²SCAN+rVV10", "starting_structure": "a calculated one from the Alexandria database"}, "values": {"filled_shells": {"Rb 4p": {"electrons_per_atom": 6.0, "centre_eV": -9.92, "lower_mark_eV": -10.0, "upper_mark_eV": -9.9}, "Ag 4d": {"electrons_per_atom": 9.8, "centre_eV": -3.14, "lower_mark_eV": -4.5, "upper_mark_eV": -1.4}, "Br 4p": {"electrons_per_atom": 5.5, "centre_eV": -2.41, "lower_mark_eV": -4.7, "upper_mark_eV": -0.7}}, "states_at_the_fermi_level_per_eV_per_atom": 0.43, "mean_states_per_eV_per_atom_in_ranges_from_the_fermi_level": {"−1.5 to 0 eV": 0.94, "−0.3 to 0 eV": 0.73, "0 to 0.3 eV": 0.34, "0 to 1.5 eV": 0.11}, "shares_at_the_fermi_level_percent": {"Br 4p": 66, "Ag 4d": 32, "the rest": 2}, "states_at_the_fermi_level_per_eV_per_atom_of_its_element": {"Ag 4d": 0.41, "Br 4p": 0.48}}, "ground_state": {"method": "r²SCAN+rVV10", "program": "our DFT code", "energy_above_hull_meV_per_atom": 10, "magnetic_order": "none"}, "notes_on_the_results": {"notes": ["Within 1.5 eV of the Fermi level the density of states, per eV and atom and averaged over about 0.1 eV, is highest (1.41) at −1.15 eV. Within 1.5 eV of the Fermi level it is lowest (0.000) at the upper end of that range.", "The remaining notes are on the crystal's structure and ground state.", "The crystal's structure is within 0.1 Å of space group I4/mmm.", "The crystal's relaxation began in space group Imm2 with 12 atoms in the primitive cell, and ended within 0.03 Å of the higher symmetry of space group Immm.", "By the formula's charges, there are holes on its Ag or its anions, which r²SCAN+rVV10 may spread too far. So the real crystal may have moments or a gap, as most other salts with such holes do in our calculations."]}, "run_times": {"this_property": ["Our DFT code, r²SCAN+rVV10 single point with density of states (12 atoms, 7×7×7 k-mesh, 12×12×12 k-mesh for the density of states): 2.1 min on 16 vCPUs (Intel Xeon)."]}}